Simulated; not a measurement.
{"material": "amorphous Al₃₂Hf₃₁Si₂₆Sc₁₁ oxide", "family": "amorphous high-κ oxides", "design": {"base": "Al", "second": "Hf", "second_percent": 31, "third": "Si", "third_percent": 26, "fourth": "Sc", "fourth_percent": 11, "nitrogen": 0}, "nominal_atomic_percent": {"Al": 11.49, "Hf": 11.13, "O": 64.09, "Sc": 3.95, "Si": 9.34}, "method": "One cell of this glass, which learned potentials quenched from the melt and DFT then relaxed. One cell's values scatter about the glass's. Springs kept the hot anions from pairing. So fast a quench leaves more disorder than a real glass has, and the composition may really crystallise or unmix. VASP then calculated the cells in r²SCAN+rVV10 at one k-point, without spin. A learned potential proposes how the ions follow a strain or a field, and directions in which it slides are pinned. That can leave one cell's modulus a fifth too high. The moduli are Voigt's averages, an upper bound. Neighbours are counted within 1.32 times the cation's usual distance to its three nearest anions, and their means are over the cations. The mean bond length averages each kind of bond's median. The formation energy is from the elements' crystals and molecules, with no correction. The electrons' responses are plain r²SCAN's. The spectrum is of independent electrons on a finer mesh, with the empty bands raised by HSE06's shift. Tauc's line is fitted where α is 30,000 to 200,000 per cm, and no gap is given where it ends well below the cells' lowest transitions. The index is at 633 nm, from ε∞ in a finite field, with that spectrum's dispersion.", "check_against_measurements": {"summary": "Against measurements on dense films and bulk glasses of oxides and oxynitrides, this method's mean error, and its root-mean-square error in a change, were: density 1% low and 5% (45 cases); Young's modulus 18% low and 21% (29 cases); index 1% high and 3% (34 cases); dielectric constant κ 3% low and 37% (76 cases); Tauc gap 13% low and 23% (31 cases, and 1 with no value). Over amorphous materials of all sorts, they were 1% high and 2% for 50 bond lengths, and 1% high and 13% for 53 coordination numbers. No formation energy or thermal conductivity was compared.", "properties": {"density": {"bar": "met", "least_change_taken_as_resolved": "12%"}, "Young's modulus": {"bar": "missed, with an error in a change of 21% (23% among films), against a bar of 11% and 64% for predicting no change", "least_change_taken_as_resolved": "26%"}, "refractive index": {"bar": "missed, with an error in a change of 4.1% among films, against a bar of 3.5% and 19% for predicting no change", "least_change_taken_as_resolved": "7%"}, "dielectric constant κ": {"bar": "missed, with an error in a change of 37% (45% among films), against a bar of 15% and 90% for predicting no change", "least_change_taken_as_resolved": "57%"}, "Tauc gap": {"bar": "missed, with an error in a change of 23%, against a bar of 9% and 39% for predicting no change", "least_change_taken_as_resolved": "26%"}, "mean bond length": {"bar": "missed, with an error in a change of 2.7% among films, against a bar of 2% and 22% for predicting no change", "least_change_taken_as_resolved": "4%"}, "mean coordination number": {"bar": "missed, with an error in a change of 13% (15% among films), against a bar of 10% and 69% for predicting no change", "least_change_taken_as_resolved": "17%"}}}, "atoms_in_the_cell": {"Al": 10, "Hf": 11, "O": 63, "Sc": 4, "Si": 10}, "density_g_per_cm3": 5.11, "youngs_modulus_gpa": 116.975, "mean_coordination": 5.057, "mean_bond_length_angstrom": 1.92, "formation_energy_ev_per_atom": -3.359, "static_dielectric_constant": 10.275, "refractive_index": 1.804, "tauc_gap_ev": 5.955, "bulk_modulus_gpa": 92.852, "shear_modulus_gpa": 45.338, "electronic_dielectric_constant": 3.189, "hse06_gap_between_levels_at_gamma_ev": 5.765, "failures": [], "structure_from_the_learned_potential": {"cubic_cell_side_angstrom": 10.659, "positions_angstrom": {"Al": [[3.873, 9.946, 4.228], [0.618, 2.246, 8.889], [6.752, 7.397, 0.439], [7.435, 4.986, 9.408], [6.3, 5.613, 6.398], [9.309, 1.965, 6.207], [5.192, 4.307, 2.514], [5.515, 2.396, 10.339], [1.995, 9.158, 6.946], [7.724, 4.091, 4.496]], "Hf": [[4.999, 10.435, 1.178], [4.509, 2.645, 5.054], [2.124, 4.893, 9.859], [10.215, 2.44, 2.892], [8.364, 7.205, 3.658], [10.484, 6.648, 7.075], [1.843, 0.275, 1.095], [1.516, 1.35, 5.666], [0.608, 7.321, 1.116], [0.265, 5.559, 4.079], [6.64, 2.889, 7.603]], "O": [[10.294, 3.478, 9.579], [10.517, 2.268, 4.861], [0.087, 1.977, 7.248], [0.518, 8.317, 6.618], [9.188, 9.223, 3.495], [1.224, 5.734, 8.282], [4.603, 7.928, 9.565], [2.835, 8.834, 5.356], [8.442, 1.471, 3.34], [0.812, 10.496, 4.416], [9.568, 6.685, 5.189], [5.41, 9.936, 5.208], [1.263, 0.96, 9.959], [9.228, 3.186, 1.264], [5.701, 3.382, 1.158], [4.298, 10.398, 7.763], [3.444, 6.214, 5.587], [7.74, 8.496, 10.269], [3.067, 9.571, 0.08], [8.659, 5.388, 10.523], [8.718, 0.209, 5.903], [6.092, 0.428, 2.79], [6.929, 3.334, 9.589], [2.959, 4.203, 0.945], [7.143, 5.761, 4.857], [6.711, 8.35, 3.779], [3.404, 0.939, 4.828], [10.518, 0.517, 2.059], [1.807, 6.861, 3.618], [0.978, 9.091, 2.103], [9.987, 6.74, 2.531], [6.451, 0.986, 0.335], [6.282, 3.403, 3.667], [9.208, 9.782, 8.475], [9.246, 4.316, 3.672], [3.471, 10.44, 2.499], [0.461, 5.241, 0.539], [2.207, 3.132, 8.797], [1.751, 2.039, 2.088], [5.507, 8.384, 1.363], [3.912, 1.264, 0.191], [3.839, 5.452, 8.764], [5.586, 6.871, 7.333], [7.174, 6.736, 2.024], [9.015, 7.148, 8.329], [3.75, 3.481, 3.258], [6.183, 6.14, 9.913], [1.91, 0.232, 7.22], [4.217, 8.111, 3.61], [0.859, 5.167, 5.9], [6.809, 9.908, 7.402], [2.364, 7.0, 0.049], [7.349, 4.891, 7.663], [8.01, 3.103, 5.898], [8.167, 1.519, 7.891], [4.957, 5.983, 2.745], [2.757, 3.063, 5.945], [5.319, 4.092, 6.294], [2.347, 8.384, 8.438], [10.332, 8.218, 10.359], [4.925, 2.281, 8.659], [5.753, 1.474, 6.263], [1.125, 4.086, 3.008]], "Sc": [[7.143, 2.046, 1.93], [2.635, 4.901, 6.848], [3.269, 1.104, 8.84], [7.434, 10.389, 4.138]], "Si": [[5.467, 10.53, 6.714], [10.642, 9.936, 3.159], [5.016, 6.584, 8.787], [5.605, 7.482, 2.802], [2.442, 3.49, 2.265], [3.044, 7.364, 4.551], [8.255, 10.604, 7.477], [3.037, 8.239, 9.833], [9.05, 8.403, 9.353], [9.781, 4.3, 0.192]]}}, "structure_relaxed_by_dft": {"cubic_cell_side_angstrom": 10.635, "positions_angstrom": {"Al": [[3.862, 9.922, 4.216], [0.676, 2.225, 8.856], [6.721, 7.383, 0.425], [7.416, 4.978, 9.367], [6.259, 5.6, 6.367], [9.286, 1.971, 6.191], [5.18, 4.285, 2.491], [5.505, 2.371, 10.3], [1.97, 9.164, 6.919], [7.697, 4.075, 4.468]], "Hf": [[4.977, 10.401, 1.155], [4.514, 2.626, 5.016], [2.012, 4.837, 9.825], [10.205, 2.422, 2.885], [8.325, 7.178, 3.65], [10.449, 6.646, 7.043], [1.826, 0.254, 1.114], [1.516, 1.395, 5.659], [0.664, 7.324, 1.19], [0.242, 5.537, 4.071], [6.626, 2.882, 7.57]], "O": [[10.569, 3.571, 9.667], [10.491, 2.304, 4.856], [0.074, 2.021, 7.242], [0.505, 8.315, 6.557], [9.156, 9.201, 3.519], [1.208, 5.753, 8.252], [4.572, 7.909, 9.529], [2.81, 8.817, 5.328], [8.42, 1.457, 3.345], [0.794, 10.523, 4.421], [9.503, 6.639, 5.195], [5.403, 9.893, 5.193], [1.28, 0.958, 9.947], [9.24, 3.166, 1.242], [5.691, 3.349, 1.146], [4.274, 10.342, 7.728], [3.434, 6.193, 5.559], [7.741, 8.489, 10.28], [3.053, 9.537, 0.096], [8.661, 5.355, 10.461], [8.709, 0.214, 5.908], [6.069, 0.418, 2.778], [6.916, 3.327, 9.555], [2.916, 4.153, 0.904], [7.096, 5.736, 4.821], [6.683, 8.338, 3.742], [3.402, 0.932, 4.823], [10.463, 0.501, 2.045], [1.793, 6.835, 3.57], [1.001, 9.089, 2.165], [9.95, 6.744, 2.547], [6.443, 0.959, 0.316], [6.26, 3.374, 3.65], [9.218, 9.785, 8.498], [9.209, 4.301, 3.632], [3.464, 10.428, 2.495], [0.458, 5.295, 0.639], [2.258, 3.102, 8.681], [1.724, 2.015, 2.108], [5.474, 8.355, 1.344], [3.912, 1.261, 0.187], [3.793, 5.423, 8.75], [5.547, 6.849, 7.308], [7.141, 6.699, 2.003], [9.034, 7.158, 8.352], [3.745, 3.452, 3.226], [6.167, 6.126, 9.877], [1.894, 0.263, 7.213], [4.197, 8.095, 3.588], [0.856, 5.158, 5.885], [6.806, 9.885, 7.412], [2.352, 6.964, 0.041], [7.336, 4.894, 7.623], [7.985, 3.095, 5.871], [8.159, 1.53, 7.891], [4.918, 5.956, 2.735], [2.758, 3.077, 5.875], [5.302, 4.068, 6.268], [2.299, 8.395, 8.419], [10.345, 8.24, 10.411], [4.932, 2.239, 8.62], [5.759, 1.452, 6.237], [1.122, 4.073, 3.009]], "Sc": [[7.115, 2.003, 1.924], [2.629, 4.875, 6.841], [3.271, 1.091, 8.81], [7.415, 10.374, 4.14]], "Si": [[5.465, 10.487, 6.701], [10.599, 9.927, 3.181], [4.973, 6.551, 8.762], [5.578, 7.454, 2.783], [2.428, 3.468, 2.252], [3.022, 7.344, 4.526], [8.255, 10.585, 7.489], [3.005, 8.213, 9.804], [9.073, 8.407, 9.388], [9.802, 4.328, 0.243]]}}, "run_times": ["melt and quench on the learned potential PET-MAD-S 1.6 (with VASP's single points, to correct its pressure), 6 runs (98 to 103 atoms): 5,402 to 8,135 s each on 4 vCPUs (AMD EPYC).", "r²SCAN+rVV10 relaxation in VASP, 6 runs (98 to 103 atoms): 248 to 665 s each on 16 vCPUs (AMD EPYC, Intel Xeon).", "r²SCAN response to a field in VASP, 4 runs (98 to 103 atoms): 930 to 1,986 s each on 16 vCPUs (AMD EPYC).", "r²SCAN+rVV10 force constants in VASP, 4 runs (98 to 103 atoms): 484 to 1,127 s each on 16 vCPUs (AMD EPYC, Intel Xeon).", "r²SCAN+rVV10 elastic constants in VASP, 6 runs (98 to 103 atoms): 907 to 1,186 s each on 16 vCPUs (AMD EPYC, Intel Xeon).", "HSE06 levels in VASP, 4 runs (98 to 103 atoms): 89 to 288 s each on 16 vCPUs (AMD EPYC).", "r²SCAN optical spectrum in VASP, 4 runs (98 to 103 atoms): 429 to 682 s each on 16 vCPUs (AMD EPYC, Intel Xeon)."]}